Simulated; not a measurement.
{"material": "amorphous SiO₂/largely crystalline HfO₂ with an oxide layer of 75% Ca and 25% Ti", "family": "dipole layers between amorphous silica and largely crystalline hafnia", "design": {"dopant": "Ti", "codopant": "Ca", "share": 75}, "added_cations_1e14_per_cm2": {"Ca": 5.44, "Ti": 1.81}, "method": "Learned potentials made this structure. NEP89 quenched the two films, and PET-MAD relaxed them, and then, with every mass set to 25 u, melted the middle of the stack at 5000 K, held it at 3200 K for 4.5 ps, cooled it to 1400 K in 9 ps and then to 100 K, and relaxed it. r²SCAN at 500 eV (PAW, Γ point, dipole correction) then relaxed it for up to 12 steps, towards 0.12 eV/Å. Atoms tagged 0 stayed where the potentials put them, and those tagged 2 moved as one body. The undoped stacks' and crystalline oxides' values were calculated beforehand in the DFT code, with the same PAW files. A threshold shift is the vacuum step of a blank, which is the same stack with a layer of HfO₂, less this stack's.", "check_against_measurements": "This method missed its check: for six elements, differences between mean shifts were 0.32 V off, where 0.25 was allowed and predicting no change gives 0.44. That supports a large change's direction, and not its size. The other quantities are unchecked. No measured shift was compared for Ca. Measured with Ti alone, in other stacks: about +0.25 V for 1 nm of its oxide (Maeng et al., Applied Physics Letters 96, 082905, 2010).", "limits": "There is no silicon channel, gate metal or fixed charge, and the layer was put at the interface by hand. The potentials have no explicit long-range electrostatics. PET-MAD's energies favour large dipoles more than r²SCAN's do, so it probably exaggerates differences between layers. The slab's free faces can set its gap. The melt's height is fixed by an assumed volume for each oxide, which the added thickness mostly repeats.", "note": "This is one small glass. Its step scatters from glass to glass by 0.6 to 1.2 V, depending on the layer, so only the mean of many is a prediction. A state's shares are as the DFT code divides it among the atoms, and another division would give other shares.", "zero_of_the_shifts": "The blank only adds HfO₂ to HfO₂, which should shift nothing, yet its vacuum step lies 0.26 ± 0.05 V from that of the stack with no layer, for an unknown cause. So the zero of these shifts is unsure by about that much, and those from the blank were mostly more negative than the measured ones.", "threshold_shift_of_all_cells_V": {"mean": -0.563, "standard_error": 0.072, "cells": 128, "mean_from_the_stack_with_no_layer": -0.298}, "r2SCAN": {"vacuum_step_hafnia_less_silica_eV": -0.072, "slab_gap_eV": 3.607, "highest_filled_state_shares": {"O": 0.96, "Si": 0.0, "Hf": 0.04, "Ti": 0.0, "Ca": 0.0}, "lowest_empty_state_shares": {"O": 0.21, "Si": 0.0, "Hf": 0.04, "Ti": 0.73, "Ca": 0.02}, "threshold_shift_V": -0.935, "largest_force_left_eV_per_angstrom": 0.168, "dopants": {"Ca": {"effective_coordination_number": 5.14, "oxygen_bond_angstrom": 2.396, "share_of_its_oxygens_on_Si": 0.5, "share_of_its_oxygens_on_Hf": 0.54}, "Ti": {"effective_coordination_number": 3.88, "oxygen_bond_angstrom": 1.84, "share_of_its_oxygens_on_Si": 0.25, "share_of_its_oxygens_on_Hf": 0.5}}, "Si_O_Si_bridges": 40, "oxygens_on_one_Si": 16, "O_O_bonds": 0}, "structure_from_the_learned_potentials": {"cell_angstrom": [10.5, 10.5, 29.0], "elements": "O Si O Si O O O O O O Si O Si O O O O Si O Si O O O Si O O Si O O O O Si Si Si O O Si O Si O O O O O O O Si Si Si O Si O Si Si O Si O O O O Si O Si Si O O O O O O Si O O Hf O O Hf Hf Hf Hf O Hf O O Hf O Hf Hf Hf Hf O Hf O O O Hf O O Hf Hf O O O O O O O O O O O Hf Hf O O O O O Hf O Hf Hf O Hf Hf O O O Hf O O O O O O O Hf O O O O O O O Ti O Ca O O Ca O Ca Ca Ca O O O O Ca Ti O O", "tags": "011100111010010010100100011001100000111000110001110100000111101111111011211212222112122221111221122112222122121211212221211211122221121111121211111111111111111111", "positions_angstrom": [[3.092, 1.121, 7.763], [0.829, 9.418, 10.724], [5.398, 5.356, 9.831], [6.66, 8.289, 11.277], [2.183, 6.984, 5.972], [3.866, 6.94, 8.012], [1.932, 2.128, 9.904], [10.225, 8.408, 10.023], [6.488, 2.789, 9.994], [9.058, 6.115, 8.681], [5.492, 3.917, 10.602], [5.565, 9.463, 7.605], [1.804, 0.98, 8.728], [8.331, 4.973, 13.269], [3.583, 2.873, 5.949], [0.832, 9.074, 6.61], [10.42, 2.567, 12.506], [8.568, 6.41, 7.171], [1.721, 10.087, 9.54], [7.041, 9.083, 8.166], [3.903, 4.361, 8.246], [0.238, 5.907, 10.683], [1.005, 6.893, 8.283], [4.42, 4.039, 6.732], [9.868, 6.897, 6.281], [7.292, 6.777, 11.498], [7.398, 10.365, 13.326], [9.535, 0.22, 5.602], [8.294, 2.97, 8.231], [2.432, 2.803, 12.447], [5.135, 8.451, 11.777], [8.001, 0.454, 6.135], [0.483, 0.132, 6.337], [3.167, 1.306, 6.158], [6.786, 10.088, 5.397], [8.024, 4.979, 6.548], [1.176, 3.024, 13.454], [9.491, 8.511, 17.433], [5.32, 7.993, 17.652], [7.524, 7.674, 7.412], [7.779, 2.079, 5.956], [0.487, 0.898, 7.784], [6.922, 8.761, 9.731], [5.019, 8.495, 16.14], [7.997, 10.326, 7.664], [5.934, 3.531, 6.938], [3.774, 6.914, 6.368], [8.072, 3.035, 9.83], [3.05, 2.001, 11.224], [3.464, 0.519, 11.539], [7.532, 3.424, 6.88], [6.166, 4.364, 12.042], [3.947, 5.738, 9.119], [5.308, 9.598, 6.008], [4.627, 8.132, 5.656], [0.841, 7.464, 6.759], [4.285, 0.281, 5.59], [9.064, 1.906, 10.394], [7.985, 9.713, 14.669], [10.495, 0.061, 11.54], [9.597, 1.37, 11.838], [4.343, 5.45, 5.904], [10.321, 6.869, 9.493], [7.592, 5.244, 11.863], [8.342, 4.419, 10.659], [4.85, 2.834, 15.521], [8.797, 6.884, 15.022], [2.852, 5.731, 10.258], [7.592, 9.277, 12.144], [1.712, 0.873, 5.525], [8.225, 5.395, 14.883], [8.314, 1.149, 12.807], [3.687, 3.177, 21.596], [9.507, 8.737, 15.42], [0.76, 9.14, 14.66], [8.887, 8.423, 23.551], [3.576, 9.324, 12.74], [10.184, 3.172, 23.179], [2.273, 8.424, 22.078], [4.936, 3.172, 23.181], [6.408, 10.172, 21.789], [6.354, 10.444, 19.488], [5.286, 4.979, 20.233], [8.936, 6.672, 21.593], [2.848, 2.661, 18.551], [8.887, 1.425, 23.551], [10.184, 6.672, 23.179], [10.185, 10.171, 23.18], [7.521, 1.422, 22.075], [9.431, 0.187, 18.043], [3.318, 10.322, 14.49], [6.053, 3.295, 19.483], [2.272, 9.067, 17.056], [8.936, 10.171, 21.594], [3.638, 8.425, 23.554], [3.175, 7.405, 15.81], [9.164, 4.382, 15.8], [3.638, 4.929, 23.555], [2.272, 4.926, 22.079], [3.777, 5.946, 19.575], [4.841, 9.259, 18.656], [0.828, 4.923, 23.601], [3.638, 1.426, 23.554], [8.888, 4.924, 23.552], [1.159, 6.674, 21.79], [9.238, 2.226, 18.07], [8.938, 3.173, 21.593], [6.081, 8.422, 23.599], [1.232, 3.424, 17.908], [6.409, 3.172, 21.79], [6.739, 3.694, 17.631], [4.935, 10.172, 23.18], [1.689, 0.222, 15.614], [0.608, 9.881, 18.887], [6.08, 1.422, 23.602], [2.799, 1.013, 17.324], [1.159, 3.173, 21.792], [1.159, 10.174, 21.791], [7.522, 4.922, 22.075], [7.34, 1.616, 20.018], [2.271, 1.424, 22.079], [8.106, 6.757, 19.351], [10.012, 6.362, 18.928], [7.521, 8.423, 22.076], [2.684, 10.05, 18.926], [2.243, 4.835, 19.944], [4.967, 1.559, 19.118], [3.687, 10.174, 21.595], [4.935, 6.672, 23.179], [6.408, 6.672, 21.788], [3.688, 6.675, 21.595], [7.806, 4.854, 19.903], [7.51, 1.914, 15.634], [0.83, 8.423, 23.603], [3.799, 5.477, 15.69], [2.274, 1.312, 19.923], [0.762, 7.791, 18.223], [4.075, 6.938, 17.846], [1.394, 6.715, 16.647], [0.83, 1.422, 23.603], [3.156, 7.613, 13.83], [6.08, 4.921, 23.601], [10.169, 0.249, 16.271], [7.469, 8.582, 20.007], [5.119, 4.349, 16.315], [4.263, 4.091, 18.118], [1.31, 4.341, 9.599], [1.857, 8.663, 11.723], [6.661, 7.155, 17.961], [5.36, 0.401, 15.804], [4.16, 3.072, 10.751], [1.054, 4.557, 16.023], [6.46, 2.792, 13.852], [10.217, 3.935, 19.614], [1.313, 2.1, 14.78], [2.309, 8.108, 19.698], [5.932, 0.468, 13.578], [6.692, 4.935, 15.244], [1.833, 6.349, 12.363], [8.217, 3.004, 16.75], [7.416, 10.398, 17.871], [1.145, 4.596, 13.757]]}, "structure_after_r2SCAN": {"cell_angstrom": [10.5, 10.5, 29.0], "elements": "O Si O Si O O O O O O Si O Si O O O O Si O Si O O O Si O O Si O O O O Si Si Si O O Si O Si O O O O O O O Si Si Si O Si O Si Si O Si O O O O Si O Si Si O O O O O O Si O O Hf O O Hf Hf Hf Hf O Hf O O Hf O Hf Hf Hf Hf O Hf O O O Hf O O Hf Hf O O O O O O O O O O O Hf Hf O O O O O Hf O Hf Hf O Hf Hf O O O Hf O O O O O O O Hf O O O O O O O Ti O Ca O O Ca O Ca Ca Ca O O O O Ca Ti O O", "tags": "011100111010010010100100011001100000111000110001110100000111101111111011211212222112122221111221122112222122121211212221211211122221121111121211111111111111111111", "positions_angstrom": [[3.092, 1.121, 7.763], [0.875, 9.412, 10.714], [5.422, 5.404, 9.818], [6.772, 8.24, 11.236], [2.183, 6.984, 5.972], [3.866, 6.94, 8.012], [2.025, 2.12, 9.897], [10.275, 8.421, 10.006], [6.484, 2.825, 9.993], [9.058, 6.115, 8.681], [5.531, 3.99, 10.607], [5.565, 9.463, 7.605], [1.804, 0.98, 8.728], [8.521, 5.047, 13.182], [3.583, 2.873, 5.949], [0.832, 9.074, 6.61], [10.408, 2.552, 12.373], [8.568, 6.41, 7.171], [1.741, 10.097, 9.53], [7.041, 9.083, 8.166], [3.903, 4.361, 8.246], [0.205, 6.036, 10.78], [1.005, 6.893, 8.283], [4.42, 4.039, 6.732], [9.868, 6.897, 6.281], [7.451, 6.747, 11.348], [7.415, 10.274, 13.31], [9.535, 0.22, 5.602], [8.294, 2.97, 8.231], [2.416, 2.463, 12.426], [5.251, 8.362, 11.723], [8.001, 0.454, 6.135], [0.483, 0.132, 6.337], [3.167, 1.306, 6.158], [6.786, 10.088, 5.397], [8.024, 4.979, 6.548], [1.186, 2.912, 13.377], [9.516, 8.481, 17.51], [5.474, 8.145, 17.414], [7.524, 7.674, 7.412], [7.779, 2.079, 5.956], [0.487, 0.898, 7.784], [6.996, 8.805, 9.728], [5.115, 8.64, 15.914], [7.997, 10.326, 7.664], [5.934, 3.531, 6.938], [3.774, 6.914, 6.368], [8.079, 2.98, 9.81], [3.189, 1.934, 11.133], [3.77, 0.492, 11.317], [7.532, 3.424, 6.88], [6.305, 4.418, 12.002], [3.947, 5.738, 9.119], [5.308, 9.598, 6.008], [4.627, 8.132, 5.656], [0.841, 7.464, 6.759], [4.285, 0.281, 5.59], [9.005, 1.782, 10.35], [8.018, 9.7, 14.671], [10.516, 0.026, 11.558], [9.561, 1.29, 11.793], [4.343, 5.45, 5.904], [10.349, 6.861, 9.473], [7.75, 5.245, 11.792], [8.499, 4.317, 10.654], [4.914, 2.905, 15.308], [8.884, 6.893, 15.028], [2.871, 5.704, 10.298], [7.699, 9.18, 12.16], [1.712, 0.873, 5.525], [8.304, 5.423, 14.785], [8.288, 1.098, 12.779], [3.788, 3.372, 21.352], [9.53, 8.761, 15.459], [0.754, 9.113, 14.619], [8.989, 8.618, 23.307], [3.796, 9.436, 12.678], [10.286, 3.367, 22.935], [2.374, 8.62, 21.834], [5.038, 3.368, 22.937], [6.509, 10.368, 21.545], [6.405, 10.615, 19.298], [5.382, 5.153, 20.005], [9.038, 6.867, 21.349], [2.96, 2.82, 18.336], [8.988, 1.62, 23.307], [10.285, 6.867, 22.935], [10.287, 10.367, 22.936], [7.623, 1.618, 21.831], [9.481, 0.216, 18.076], [3.292, 10.458, 14.344], [6.158, 3.483, 19.254], [2.383, 9.156, 16.901], [9.038, 10.366, 21.35], [3.74, 8.62, 23.31], [3.282, 7.481, 15.691], [9.234, 4.368, 15.659], [3.739, 5.124, 23.311], [2.373, 5.121, 21.835], [3.9, 6.172, 19.387], [4.949, 9.396, 18.415], [0.93, 5.118, 23.357], [3.739, 1.621, 23.31], [8.989, 5.119, 23.308], [1.26, 6.87, 21.546], [9.387, 2.238, 17.926], [9.039, 3.368, 21.349], [6.182, 8.617, 23.355], [1.36, 3.569, 17.657], [6.511, 3.367, 21.546], [6.884, 3.728, 17.384], [5.037, 10.367, 22.936], [1.703, 0.205, 15.534], [0.758, 9.928, 18.769], [6.181, 1.617, 23.358], [2.902, 1.11, 17.142], [1.26, 3.368, 21.548], [1.26, 10.37, 21.547], [7.624, 5.118, 21.832], [7.433, 1.779, 19.775], [2.372, 1.619, 21.836], [8.323, 6.976, 19.081], [10.25, 6.391, 18.832], [7.623, 8.618, 21.832], [2.798, 10.212, 18.755], [2.401, 5.013, 19.688], [5.049, 1.7, 18.893], [3.788, 10.369, 21.352], [5.036, 6.867, 22.935], [6.509, 6.867, 21.545], [3.789, 6.871, 21.351], [7.898, 5.075, 19.616], [7.555, 1.914, 15.43], [0.931, 8.618, 23.359], [3.813, 5.518, 15.487], [2.345, 1.494, 19.696], [0.927, 7.84, 18.134], [4.265, 7.041, 17.597], [1.497, 6.794, 16.506], [0.931, 1.617, 23.359], [3.314, 7.728, 13.733], [6.181, 5.117, 23.357], [10.203, 0.191, 16.289], [7.599, 8.768, 19.77], [5.187, 4.435, 16.091], [4.434, 4.175, 17.878], [1.072, 4.114, 10.704], [1.989, 8.778, 11.702], [6.827, 7.342, 17.711], [5.33, 0.53, 15.766], [4.197, 3.176, 10.903], [1.142, 4.663, 15.788], [6.485, 2.728, 13.684], [10.313, 4.06, 19.384], [1.201, 2.136, 14.768], [2.518, 8.21, 19.497], [5.896, 0.291, 13.483], [6.743, 5.035, 15.042], [2.018, 6.564, 12.287], [8.332, 2.945, 16.578], [7.489, 10.518, 17.689], [1.259, 4.521, 13.405]]}, "run_times": ["melt and quench of 2 cells with the learned potential PET-MAD, 64 runs (162 atoms): 3,599 to 6,695 s each on 4 vCPUs (AMD EPYC, Intel Xeon).", "r²SCAN relaxation, 128 runs (162 atoms): 122 to 796 s each on 16 vCPUs (AMD EPYC, Intel Xeon).", "HSE06 single point, 4 runs (162 atoms): 448 to 781 s each on 16 vCPUs (AMD EPYC, Intel Xeon)."]}